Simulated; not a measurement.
{"formula": "Mn3Fe3Ge2", "space_group": "P-6m2", "property": "a calculation that gave no result", "of": {"calculation": "magnetocrystalline anisotropy", "settings": {"functional": "r2SCAN", "self-consistent": false}}, "method": {"name": "magnetocrystalline anisotropy, for the crystal as relaxed in r²SCAN", "program": "dft"}, "notes": ["The remaining notes are on the crystal's structure and ground state.", "r²SCAN puts the magnetic metals Cr, Fe and Co too low in energy beside many of their compounds, so one that has been made can seem unstable, most of all where that element is among its competing phases.", "A non-collinear magnetic order, of which none was calculated, may be lower.", "r²SCAN can give a metal moments that are too large, or that the real one lacks, and can choose the wrong order.", "r²SCAN's large moments on Mn made several metals' volumes over 5% too large in our tests."], "caution": "The crystal's structure or ground state is in some doubt; see the notes after the results.", "structure": {"cell": {"a": 5.259, "c": 4.348}, "sites": [["Mn", "3j", 0.5005, 0.4995, 0], ["Fe", "3k", 0.8279, 0.1721, 0.5], ["Ge", "1a", 0, 0, 0], ["Ge", "1d", "1/3", "2/3", 0.5]], "relaxed_in": "r²SCAN", "starting_structure": "a calculated one from the Alexandria database"}, "ground_state": {"method": "r²SCAN", "program": "dft", "energy_above_hull_meV_per_atom": 96, "magnetic_order": "ferrimagnetic"}, "notes_on_the_results": {"notes": ["The anisotropy is not settled, since the spins' response to spin–orbit coupling comes out unstable. An unstable response may be the method's fault, or the calculated collinear order may be no minimum.", "The remaining notes are on the crystal's structure and ground state.", "In its magnetic order, a distortion shifts atoms by up to 0.03 Å, which is averaged out in the structure that is given."]}, "run_times": {"this_calculation": ["r²SCAN single point with force-theorem magnetic anisotropy, stopped by an error, 3 runs (8 atoms, 441 k-points, spin-polarised): 55 s to 1.9 min each on 16 vCPUs (AMD EPYC), summing to 3.7 min."]}}